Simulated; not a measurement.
{"formula": "GaN", "space_group": "P6_3mc", "property": "barrier to an ion's migration", "of": {"ion": "N", "charge": -3, "mechanism": "vacancy", "path": "the easiest that leads in all three directions"}, "method": {"name": "r²SCAN in a supercell, on paths from nudged elastic bands in the learned potential PET-MAD", "program": "The DFT code, with UPET 0.3.1 and ASE 3.30 for the paths"}, "notes": ["The barrier is the least energy, above the lowest form of one isolated vacancy, at which the hops that were found join into one network in three directions. The energy to make the vacancy, its binding to other defects, and zero-point motion are left out.", "The supercell has 72 atoms and repeats every 9.5 Å, with the crystal's lattice held. The vacancy is made by removing N³⁻, against a uniform background charge, so no polaron goes with it. A real vacancy may take a lower charge than that.", "The potential's own values come from structures that the learned potential PET-MAD relaxed and DFT didn't. The potential was trained on r²SCAN, and has no notion of charge.", "Fixed settings of the search for hops, unless a run says otherwise: BFGS relaxes the defect's forms to 0.015 eV/Å or for 150 steps, whichever comes first. A band starts with 5 to 9 images between its ends, and has springs of 1 eV/Å² and the improved tangent. FIRE moves it to 0.3 eV/Å or for 25 steps, and then, with its top image climbing and looser limits for the others, to 0.04 eV/Å or for 80 steps. A band that passes a resting place is split there. A top image that hasn't settled is then moved on its own, by BFGS. A hop is given up if its ends relax to other places, if over 0.12 eV/Å is left on its top image, or if an atom jumps over 2.2 Å between images. In a larger cell BFGS relaxes each form and saddle to 0.01 eV/Å or for 110 steps, with a saddle kept from moving along its band. Any band still running 120 minutes into the search is stopped, and so is any relaxation at 180 minutes.", "Fixed settings of DFT's correction of a hop: it takes up to 10 quasi-Newton steps, which start from the potential's force constants and move no atom over 0.2 Å. They end once the next is predicted to change the energy by under 0.02 eV, or 0.06 after the last that is allowed, and that change is added. A saddle whose first forces reach 0.15 eV/Å (rms) is also tested by a step off it.", "The remaining notes are on the crystal's structure and ground state.", "The gap in r²SCAN is typically 20 to 30% too narrow, by our tests."], "caution": "Some of these results are doubtful; see the notes after them.", "structure": {"cell": {"a": 3.183, "c": 5.183}, "sites": [["Ga", "2b", "1/3", "2/3", 0], ["N", "2b", "1/3", "2/3", 0.3769]], "relaxed_in": "r²SCAN", "starting_structure": "a calculated one from the Materials Project"}, "values": {"barrier_in_all_three_directions_eV": 2.85, "hops_calculated_in_DFT": [{"between": "two N sites", "length_Å": 3.18, "saddle_above_the_lowest_form_eV": 2.85}], "neighbours_of_the_moving_ion": {"at_the_limiting_saddle": "2 Ga at 1.79 to 1.89 Å, 1 more Ga at 2.30 Å and 3 N at 2.62 to 2.95 Å", "nearest_other_atom_there": "Ga at 2.76 Å", "nearest_Ga_there_had_they_not_moved": "1.47 to 1.80 Å", "nearest_Ga_when_it_is_on_its_lattice_site": "4 at 1.95 Å"}, "by_the_learned_potential_alone": {"barrier_in_all_three_directions_without_size_correction_eV": 4.65, "energies_along_the_limiting_hop_without_size_correction_eV": [0.0, 0.69, 2.77, 4.65, 3.01, 0.62, 0.01], "limiting_hop_bows_by_Å": 0.3}}, "ground_state": {"method": "r²SCAN", "program": "dft", "energy_above_hull_meV_per_atom": 0, "magnetic_order": "none"}, "notes_on_the_results": {"notes": ["The barrier isn't corrected for the strain between the defect and its periodic copies, which is often worth 0.1 eV. The potential's correction, from a cell of 216 atoms (14.1 Å), wasn't applied, since the potential is too far from r²SCAN here. By a sum over point charges, the charge's interaction with its copies makes the barrier too high by about 1.1 eV divided by the static permittivity, which wasn't calculated.", "On the potential's vacancy and saddle, r²SCAN found forces of 0.63 eV/Å (rms). Relaxing them in r²SCAN moved atoms by up to 0.53 Å. That took 5 steps for the vacancy and 9 steps for the saddle.", "The easiest path, which crosses the crystal in the ab plane, takes 2.71 eV, by a calculation that rests partly on structures which only the potential relaxed.", "The potential's own barrier is rough, as any over 3 eV is, since a potential learns few cells that are so squeezed.", "In the supercell the potential has 4.20 eV for the saddle that limits its own easiest path, and on the same structures, with no atom moved, a second potential, PET-OMat, has 3.56 eV.", "The search follows a limited number of forms and hops, and can miss a lower path. Of 3 candidate hops, 2 were followed to a saddle."]}, "run_times": {"this_property": ["The learned potential PET-MAD, relaxations and nudged elastic bands for a vacancy's hops (71 atoms, at least 2 paths, minima and saddles relaxed again with 215 atoms): 2.4 min on 16 vCPUs (AMD EPYC).", "The learned potential PET-MAD, finite-difference Hessian to precondition DFT's steps, 2 runs (71 atoms): 50 to 68 s each on 4 vCPUs.", "r²SCAN single point, 17 runs (71 atoms, 1 k-point, charged cell): 29 to 59 s each on 4 vCPUs (Intel Xeon), summing to 11 min.", "Together these used 92 vCPU-minutes."]}}